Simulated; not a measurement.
{"material": "amorphous SiO₂/largely crystalline HfO₂ with an oxide layer of 75% Li and 25% V", "family": "dipole layers between amorphous silica and largely crystalline hafnia", "design": {"dopant": "V", "codopant": "Li", "share": 75}, "added_cations_1e14_per_cm2": {"Li": 5.44, "V": 1.81}, "method": "Learned potentials made this structure. NEP89 quenched the two films, and PET-MAD relaxed them, and then, with every mass set to 25 u, melted the middle of the stack at 5000 K, held it at 3200 K for 4.5 ps, cooled it to 1400 K in 9 ps and then to 100 K, and relaxed it. r²SCAN at 500 eV (PAW, Γ point, dipole correction) then relaxed it for up to 12 steps, towards 0.12 eV/Å. Atoms tagged 0 stayed where the potentials put them, and those tagged 2 moved as one body. The undoped stacks' and crystalline oxides' values were calculated beforehand in the DFT code, with the same PAW files. A threshold shift is the vacuum step of a blank, which is the same stack with a layer of HfO₂, less this stack's.", "check_against_measurements": "This method missed its check: for six elements, differences between mean shifts were 0.32 V off, where 0.25 was allowed and predicting no change gives 0.44. That supports a large change's direction, and not its size. The other quantities are unchecked. No measured shift was compared for Li. No measured shift was compared for V.", "limits": "There is no silicon channel, gate metal or fixed charge, and the layer was put at the interface by hand. The potentials have no explicit long-range electrostatics. PET-MAD's energies favour large dipoles more than r²SCAN's do, so it probably exaggerates differences between layers. The slab's free faces can set its gap. The melt's height is fixed by an assumed volume for each oxide, which the added thickness mostly repeats.", "note": "This is one small glass. Its step scatters from glass to glass by 0.6 to 1.2 V, depending on the layer, so only the mean of many is a prediction. A state's shares are as the DFT code divides it among the atoms, and another division would give other shares.", "zero_of_the_shifts": "The blank only adds HfO₂ to HfO₂, which should shift nothing, yet its vacuum step lies 0.26 ± 0.05 V from that of the stack with no layer, for an unknown cause. So the zero of these shifts is unsure by about that much, and those from the blank were mostly more negative than the measured ones.", "threshold_shift_of_all_cells_V": {"mean": -0.813, "standard_error": 0.087, "cells": 126, "mean_from_the_stack_with_no_layer": -0.547}, "r2SCAN": {"vacuum_step_hafnia_less_silica_eV": -1.51, "slab_gap_eV": 1.693, "highest_filled_state_shares": {"Si": 0.04, "O": 0.93, "Hf": 0.0, "V": 0.0, "Li": 0.02}, "lowest_empty_state_shares": {"Si": 0.01, "O": 0.28, "Hf": 0.01, "V": 0.69, "Li": 0.0}, "threshold_shift_V": 0.092, "largest_force_left_eV_per_angstrom": 0.062, "dopants": {"Li": {"effective_coordination_number": 2.46, "oxygen_bond_angstrom": 1.875, "share_of_its_oxygens_on_Si": 0.4, "share_of_its_oxygens_on_Hf": 0.6}, "V": {"effective_coordination_number": 3.85, "oxygen_bond_angstrom": 1.734, "share_of_its_oxygens_on_Si": 0.44, "share_of_its_oxygens_on_Hf": 0.56}}, "Si_O_Si_bridges": 42, "oxygens_on_one_Si": 12, "O_O_bonds": 0}, "structure_from_the_learned_potentials": {"cell_angstrom": [10.5, 10.5, 28.0], "elements": "Si O O Si Si Si Si O O Si Si O Si O O O O O O Si O O Si O O O O Si O Si O Si O O O O O O Si O O O Si O Si O Si Si O Si O Si Si O O Si O O O O O O O Si O Si O O O O O O O O O Hf Hf Hf O O O Hf O Hf O Hf O Hf Hf Hf O O O Hf O O Hf Hf O O Hf Hf O O O Hf O O Hf O O Hf O O O O O Hf Hf O O Hf O O Hf O O Hf Hf O O O O O O O O O O O Hf O O O V Li Li O O O O Li O O O Li Li Li V O", "tags": "0001100000110101011101100110010111110111010011111000110111100100101010101212122222122221221121121121212111221112112121221122122221112112112111221111111111111111", "positions_angstrom": [[0.76, 0.581, 5.816], [4.452, 4.374, 7.982], [8.65, 3.185, 6.705], [3.303, 3.679, 12.111], [8.651, 5.407, 9.986], [4.683, 7.5, 6.516], [5.706, 1.906, 5.909], [0.191, 9.733, 6.523], [2.17, 0.05, 5.164], [8.631, 1.666, 6.116], [6.973, 7.1, 14.998], [4.239, 7.782, 10.378], [9.533, 9.768, 7.666], [7.599, 2.942, 13.979], [4.379, 6.017, 5.903], [8.335, 0.128, 10.964], [1.183, 1.844, 6.742], [1.746, 0.42, 10.608], [7.872, 4.466, 10.954], [6.445, 10.236, 14.623], [5.341, 3.475, 5.644], [5.507, 9.947, 9.207], [4.593, 5.538, 14.038], [3.704, 10.429, 7.419], [3.813, 7.754, 7.872], [4.145, 10.141, 11.427], [9.781, 6.366, 10.757], [9.352, 4.511, 7.309], [2.787, 3.875, 6.005], [9.893, 6.74, 15.451], [4.206, 8.718, 5.525], [7.796, 9.533, 11.93], [1.928, 8.553, 9.284], [4.901, 0.011, 14.325], [8.713, 8.236, 12.339], [6.554, 8.7, 15.354], [7.197, 1.58, 5.366], [6.418, 8.79, 11.426], [3.196, 4.416, 9.076], [5.944, 6.51, 13.906], [8.646, 0.603, 7.359], [3.624, 4.032, 10.563], [1.56, 3.396, 6.953], [2.054, 3.38, 8.498], [3.112, 7.462, 9.256], [0.125, 5.304, 15.453], [10.076, 7.51, 11.871], [3.268, 0.897, 10.949], [8.514, 6.85, 14.607], [7.62, 7.162, 7.664], [9.89, 1.242, 5.123], [4.726, 0.668, 8.449], [5.118, 9.139, 10.597], [1.902, 3.947, 12.784], [8.622, 8.436, 7.661], [0.978, 9.58, 10.078], [7.615, 6.545, 9.203], [3.936, 1.489, 9.585], [3.234, 6.429, 13.673], [9.582, 4.357, 8.905], [0.354, 4.46, 6.674], [0.439, 8.763, 11.32], [4.675, 0.869, 5.189], [4.265, 4.461, 6.358], [10.291, 10.077, 9.07], [3.661, 10.243, 5.794], [2.601, 5.933, 9.231], [8.454, 5.859, 7.08], [6.999, 0.803, 15.731], [5.608, 1.663, 7.526], [7.419, 10.217, 13.382], [6.298, 7.531, 6.777], [1.977, 3.26, 16.926], [6.288, 1.471, 22.875], [9.495, 7.017, 17.047], [4.849, 1.47, 21.349], [3.162, 10.146, 15.182], [10.105, 4.965, 21.345], [5.962, 10.219, 21.062], [8.732, 4.964, 22.813], [3.436, 6.725, 20.87], [10.1, 1.469, 21.346], [9.851, 5.121, 19.106], [4.847, 8.471, 21.355], [3.434, 10.223, 20.866], [7.435, 10.218, 22.447], [8.694, 3.21, 20.862], [3.067, 6.603, 18.833], [7.438, 6.718, 22.447], [7.438, 3.215, 22.445], [9.88, 8.445, 19.202], [10.042, 3.076, 17.511], [3.476, 8.475, 22.827], [8.465, 3.146, 18.676], [4.582, 4.939, 19.178], [8.688, 6.72, 20.862], [3.386, 10.239, 18.677], [5.641, 8.3, 17.42], [1.036, 8.47, 22.874], [4.534, 1.356, 19.259], [2.185, 6.72, 22.451], [3.292, 3.067, 18.688], [5.971, 3.218, 21.054], [4.58, 9.996, 16.98], [10.014, 10.306, 17.368], [0.729, 4.744, 17.455], [0.721, 3.217, 21.054], [6.293, 4.966, 22.875], [8.556, 10.321, 18.766], [1.936, 1.211, 14.996], [2.102, 8.598, 18.969], [2.187, 3.218, 22.448], [9.8, 1.391, 19.359], [4.68, 8.554, 19.208], [0.714, 6.72, 21.061], [7.368, 8.539, 18.439], [0.712, 10.221, 21.06], [8.462, 6.67, 18.757], [2.183, 10.221, 22.451], [8.728, 8.47, 22.817], [4.591, 4.346, 12.905], [5.633, 4.832, 17.301], [3.478, 1.47, 22.823], [3.443, 3.216, 20.866], [0.836, 1.514, 16.678], [5.963, 6.721, 21.063], [1.041, 4.967, 22.874], [10.099, 8.47, 21.347], [4.854, 4.967, 21.35], [4.479, 6.692, 17.42], [1.972, 10.096, 16.924], [2.305, 9.172, 13.451], [8.684, 10.22, 20.86], [2.099, 4.782, 18.992], [2.034, 1.363, 18.626], [6.288, 8.469, 22.877], [7.483, 3.434, 16.688], [0.444, 8.003, 15.344], [1.035, 1.473, 22.876], [4.765, 3.065, 17.374], [0.679, 8.498, 17.486], [3.32, 2.002, 12.126], [3.481, 4.969, 22.819], [8.728, 1.464, 22.82], [8.006, 2.306, 15.406], [5.771, 1.491, 17.562], [0.718, 5.031, 13.539], [1.556, 6.648, 17.46], [9.656, 1.844, 15.369], [6.785, 6.581, 16.537], [2.932, 8.104, 15.543], [8.935, 1.204, 9.762], [0.522, 6.906, 13.092], [7.309, 5.01, 18.68], [4.707, 4.918, 15.49], [0.751, 0.255, 19.255], [1.643, 2.187, 13.433], [7.08, 3.715, 12.296], [2.043, 7.683, 14.133], [7.406, 1.407, 18.512]]}, "structure_after_r2SCAN": {"cell_angstrom": [10.5, 10.5, 28.0], "elements": "Si O O Si Si Si Si O O Si Si O Si O O O O O O Si O O Si O O O O Si O Si O Si O O O O O O Si O O O Si O Si O Si Si O Si O Si Si O O Si O O O O O O O Si O Si O O O O O O O O O Hf Hf Hf O O O Hf O Hf O Hf O Hf Hf Hf O O O Hf O O Hf Hf O O Hf Hf O O O Hf O O Hf O O Hf O O O O O Hf Hf O O Hf O O Hf O O Hf Hf O O O O O O O O O O O Hf O O O V Li Li O O O O Li O O O Li Li Li V O", "tags": "0001100000110101011101100110010111110111010011111000110111100100101010101212122222122221221121121121212111221112112121221122122221112112112111221111111111111111", "positions_angstrom": [[0.76, 0.581, 5.816], [4.452, 4.374, 7.982], [8.65, 3.185, 6.705], [3.145, 3.633, 12.08], [8.583, 5.36, 9.967], [4.683, 7.5, 6.516], [5.706, 1.906, 5.909], [0.191, 9.733, 6.523], [2.17, 0.05, 5.164], [8.631, 1.666, 6.116], [6.569, 7.023, 15.146], [4.122, 7.8, 10.371], [9.533, 9.768, 7.666], [7.145, 2.929, 14.002], [4.379, 6.017, 5.903], [8.242, 0.083, 11.175], [1.183, 1.844, 6.742], [1.734, 0.297, 10.626], [7.767, 4.428, 10.919], [6.038, 10.091, 14.668], [5.341, 3.475, 5.644], [5.492, 9.937, 9.209], [4.264, 5.453, 14.095], [3.704, 10.429, 7.419], [3.813, 7.754, 7.872], [4.168, 10.139, 11.452], [9.688, 6.313, 10.764], [9.352, 4.511, 7.309], [2.787, 3.875, 6.005], [9.469, 6.61, 15.509], [4.206, 8.718, 5.525], [7.647, 9.422, 12.024], [1.815, 8.487, 9.217], [4.485, -0.162, 14.382], [8.623, 8.172, 12.417], [6.122, 8.608, 15.505], [7.197, 1.58, 5.366], [6.364, 8.645, 11.359], [3.187, 4.412, 9.064], [5.57, 6.463, 14.02], [8.646, 0.603, 7.359], [3.558, 4.013, 10.564], [1.56, 3.396, 6.953], [2.054, 3.38, 8.498], [3.048, 7.449, 9.216], [-0.342, 5.159, 15.479], [9.951, 7.446, 11.88], [3.236, 0.844, 10.945], [8.087, 6.784, 14.684], [7.62, 7.162, 7.664], [9.89, 1.242, 5.123], [4.726, 0.668, 8.449], [5.072, 9.108, 10.577], [1.731, 3.876, 12.742], [8.622, 8.436, 7.661], [0.915, 9.499, 10.083], [7.578, 6.527, 9.187], [3.9, 1.458, 9.588], [2.908, 6.339, 13.762], [9.582, 4.357, 8.905], [0.354, 4.46, 6.674], [0.359, 8.656, 11.305], [4.675, 0.869, 5.189], [4.265, 4.461, 6.358], [10.22, 10.065, 9.112], [3.661, 10.243, 5.794], [2.567, 5.915, 9.192], [8.454, 5.859, 7.08], [6.57, 0.727, 15.711], [5.608, 1.663, 7.526], [7.056, 9.966, 13.469], [6.298, 7.531, 6.777], [1.426, 3.143, 16.983], [5.616, 1.319, 22.934], [9.019, 6.858, 17.101], [4.178, 1.318, 21.408], [2.74, 10.044, 15.269], [9.433, 4.813, 21.404], [5.29, 10.066, 21.121], [8.06, 4.812, 22.872], [2.764, 6.573, 20.929], [9.428, 1.317, 21.405], [9.251, 4.987, 19.158], [4.175, 8.319, 21.414], [2.762, 10.071, 20.926], [6.763, 10.066, 22.506], [8.022, 3.057, 20.921], [2.513, 6.461, 18.878], [6.766, 6.565, 22.506], [6.766, 3.062, 22.504], [9.26, 8.28, 19.255], [9.505, 2.921, 17.595], [2.804, 8.323, 22.886], [7.895, 2.974, 18.72], [3.972, 4.787, 19.244], [8.016, 6.567, 20.922], [2.778, 10.105, 18.735], [5.066, 8.169, 17.492], [0.364, 8.318, 22.933], [3.909, 1.214, 19.322], [1.513, 6.567, 22.511], [2.699, 2.939, 18.737], [5.299, 3.066, 21.113], [4.064, 9.914, 17.076], [9.472, 10.174, 17.446], [0.158, 4.616, 17.53], [0.049, 3.065, 21.113], [5.621, 4.814, 22.934], [7.962, 10.169, 18.809], [1.543, 1.122, 15.059], [1.495, 8.468, 19.044], [1.515, 3.065, 22.507], [9.165, 1.25, 19.421], [4.046, 8.383, 19.252], [0.042, 6.567, 21.12], [6.762, 8.405, 18.529], [0.04, 10.068, 21.12], [7.878, 6.521, 18.773], [1.511, 10.068, 22.51], [8.056, 8.317, 22.877], [4.389, 4.324, 12.919], [5.101, 4.676, 17.381], [2.806, 1.318, 22.882], [2.771, 3.064, 20.925], [0.317, 1.386, 16.688], [5.291, 6.568, 21.123], [0.369, 4.815, 22.933], [9.427, 8.318, 21.406], [4.182, 4.815, 21.41], [3.965, 6.52, 17.479], [1.436, 9.953, 16.958], [1.955, 9.061, 13.548], [8.012, 10.068, 20.919], [1.501, 4.646, 19.063], [1.428, 1.23, 18.662], [5.616, 8.316, 22.936], [6.983, 3.307, 16.726], [0.035, 7.854, 15.403], [0.363, 1.321, 22.935], [4.21, 2.93, 17.446], [0.128, 8.372, 17.558], [3.209, 1.963, 12.112], [2.81, 4.816, 22.878], [8.056, 1.312, 22.879], [7.536, 2.242, 15.41], [5.156, 1.308, 17.609], [0.465, 4.904, 13.525], [1.044, 6.514, 17.508], [9.192, 1.77, 15.384], [6.342, 6.468, 16.672], [2.548, 7.997, 15.673], [8.859, 1.088, 9.918], [0.304, 6.793, 13.133], [6.728, 4.841, 18.759], [4.333, 4.768, 15.517], [0.133, 0.145, 19.305], [1.556, 2.131, 13.464], [6.768, 3.91, 12.285], [1.706, 7.57, 14.232], [6.812, 1.246, 18.523]]}, "run_times": ["melt and quench of 2 cells with the learned potential PET-MAD, 64 runs (160 atoms): 2,052 to 5,844 s each on 4 vCPUs (AMD EPYC, Intel Xeon).", "r²SCAN relaxation, 127 runs (160 atoms): 99 to 671 s each on 16 vCPUs (AMD EPYC, Intel Xeon).", "HSE06 single point, 4 runs (160 atoms): 463 to 882 s each on 16 vCPUs (AMD EPYC, Intel Xeon)."]}